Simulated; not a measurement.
{"material": "Cu(111) on S-ended Ti₂SC(0001) (211 MAX structure)", "family": "metal films on conducting carbides and nitrides", "design": {"metal": "Cu(111)", "substrate": "Ti2SC(0001):S"}, "interface": "Cu(111) on S-ended Ti₂SC(0001) (211 MAX structure)", "metal_structure": "fcc", "model": "A clean film on a clean face, at 0 K. It is strained to a common cell with at least six of its atoms to a layer, and never to a smaller one or a multiple of that, even where the two lattices match, so it usually meets the face at many different sites. The work of adhesion is the work to part them, or twice the metal's surface energy if that is less. The contact angle follows from it by the Young–Dupré equation.", "method": "r²SCAN+rVV10 with PAW at 450 eV, in the DFT code. The learned potential PET-MAD searched for the face's reconstruction and the film's placing, and DFT relaxed the lowest that it found, with the ceramic's lower half held and the film's outer layers rigid. There is no dipole correction. Each material's crystal and surface energy, and an insulator's band edges, were calculated once beforehand, and aren't among this design's timed runs.", "check_against_measurements": {"summary": "The work of adhesion was compared with published wetting, mostly read at second hand (Samsonov 1980, Xiao 1996, Nicholas 1998, Frage 2002, and others). Nearly all is of liquid drops, whose works were divided by 0.78, the median ratio of the liquids' measured tensions to the calculated surface energies. Only six pairs on these crystals were scored, too few for a verdict. Changes between Ag, Cu, Co and Ni on TiN were 0.89 J/m² off, against 1.68 for predicting none. The one change of substrate was 2.7 J/m² off, against a single doubtful angle for Co on ZrN, so the least change is supported only for a change of metal. On TiN and TiC, Ag, Cu, Co and Sn came out 0.5 to 1.2 J/m² too high. Pairs that reacted in the laboratory or were disputed were left out, though some are allowed here, such as Co on TiC. The angle was not scored, and the height is unchecked. Those six are all on the rock salt structure. Two that were found later, Cu on Mo₂C and Ag on Ti₂SnC, were missed by 0.1 and 0.2 J/m². The second was calculated to wet fully, so its value is just twice silver's surface energy. The other structures are unchecked, as are films of Sb, Bi and compounds.", "properties": {"work of adhesion": {"bar": "missed, with an error in a change of 1.30 J/m² where at most 0.45 was allowed, on 4 independent changes where 8 were needed", "least_change_taken_as_resolved": "1.5 J/m²"}}}, "known_limit": "The work to part is the strained film's, while the metal's surface energy is the unstrained one. The contact angle, the cap on the work of adhesion and any interface energy therefore mix the two, and may be biased where the strain changes the film's area by over 5%, as it does in this cell. The size of that bias wasn't calculated.", "warnings": ["This face's ending names its highest atoms, or an ionic crystal's highest cation, which needn't make up its whole outer plane."], "work_of_adhesion_J_per_m2": 1.89, "work_to_part_J_per_m2": 1.89, "work_to_part_before_sides_relax_J_per_m2": 2.04, "work_to_part_by_PET_MAD_J_per_m2": 1.26, "given_back_as_sides_relax_J_per_m2": {"film": 0.02, "ceramic": 0.13}, "contact_angle_degrees": 89, "metal_surface_energy_J_per_m2": 1.85, "ceramic_surface_energy_mean_of_both_faces_J_per_m2": 2.76, "first_layer_above_highest_ceramic_atom_angstrom": 2.12, "first_layer_to_nearest_ceramic_atom": {"Cu–S": {"least_angstrom": 2.23, "mean_angstrom": 2.45, "film_atoms": 12, "film_atoms_near_the_least": 9, "near_means_within_angstrom": 0.35}, "Cu–Ti": {"least_angstrom": 3.65, "mean_angstrom": 3.92, "film_atoms": 12, "film_atoms_near_the_least": 7, "near_means_within_angstrom": 0.35}, "Cu–C": {"least_angstrom": 4.93, "mean_angstrom": 5.05, "film_atoms": 12, "film_atoms_near_the_least": 12, "near_means_within_angstrom": 0.35}}, "in_the_top_angstrom_of_a_cell_of_the_bare_face": "1 S", "area_angstrom2": 61.9, "film_principal_strains": [-0.0307, -0.0307], "angle_as_laid_between_film_shortest_in_plane_bond_and_face_shortest_repeat_degrees": 10.9, "k_mesh": [4, 4, 1], "crystals": ["Ti₂SC is indexed in P63/mmc, with a = 3.195 Å, c = 11.201 Å, as DFT relaxed it. It started from the Crystallography Open Database's entry 9008971, which PET-MAD relaxed first."], "structure_relaxed_by_PET_MAD": {"cell_angstrom": [[-1.598, 8.302, 0.0], [-7.989, 2.767, 0.0], [0.0, 0.0, 28.835]], "elements": ["S", "S", "S", "S", "S", "S", "S", "Ti", "Ti", "Ti", "Ti", "Ti", "Ti", "Ti", "C", "C", "C", "C", "C", "C", "C", "Ti", "Ti", "Ti", "Ti", "Ti", "Ti", "Ti", "S", "S", "S", "S", "S", "S", "S", "Ti", "Ti", "Ti", "Ti", "Ti", "Ti", "Ti", "C", "C", "C", "C", "C", "C", "C", "Ti", "Ti", "Ti", "Ti", "Ti", "Ti", "Ti", "Cu", "Cu", "Cu", "Cu", "Cu", "Cu", "Cu", "Cu", "Cu", "Cu", "Cu", "Cu", "Cu", "Cu", "Cu", "Cu", "Cu", "Cu", "Cu", "Cu", "Cu", "Cu", "Cu", "Cu", "Cu", "Cu", "Cu", "Cu", "Cu", "Cu", "Cu", "Cu", "Cu", "Cu", "Cu", "Cu", "Cu", "Cu", "Cu", "Cu", "Cu", "Cu", "Cu", "Cu", "Cu", "Cu", "Cu", "Cu"], "positions_angstrom": [[-1.61, 4.611, 14.958], [-6.388, 7.37, 14.954], [-7.991, 4.617, 14.967], [-4.79, 4.616, 14.894], [-7.984, 10.157, 14.974], [-3.194, 1.838, 14.967], [-3.194, 7.381, 14.95], [-3.197, 3.686, 13.364], [-7.992, 6.459, 13.38], [-1.595, 0.924, 13.381], [-6.391, 3.694, 13.368], [-1.594, 6.46, 13.381], [-6.389, 9.222, 13.382], [-4.79, 6.458, 13.359], [-7.986, 8.303, 12.179], [-4.791, 8.306, 12.171], [-6.392, 5.537, 12.166], [-3.189, 5.535, 12.165], [-4.794, 2.764, 12.169], [-1.594, 2.766, 12.172], [-1.598, 8.301, 12.173], [-1.595, 4.614, 11.068], [-6.392, 7.383, 11.067], [-7.989, 4.614, 11.067], [-4.792, 4.613, 11.06], [-7.988, 10.147, 11.07], [-3.194, 1.845, 11.068], [-3.192, 7.383, 11.066], [-3.195, 3.69, 9.363], [-7.989, 6.457, 9.363], [-1.598, 0.922, 9.363], [-6.391, 3.69, 9.363], [-1.598, 6.457, 9.363], [-6.391, 9.224, 9.363], [-4.793, 6.457, 9.363], [-1.598, 4.612, 7.686], [-6.391, 7.38, 7.686], [-7.988, 4.612, 7.686], [-4.793, 4.612, 7.686], [-7.988, 10.147, 7.686], [-3.195, 1.845, 7.686], [-3.195, 7.38, 7.686], [-7.989, 8.302, 6.503], [-4.793, 8.302, 6.503], [-6.391, 5.535, 6.503], [-3.195, 5.535, 6.503], [-4.793, 2.768, 6.503], [-1.598, 2.768, 6.503], [-0.0, 0.0, 6.503], [-3.196, 3.69, 5.5], [-7.989, 6.458, 5.5], [-1.598, 0.923, 5.5], [-6.391, 3.69, 5.5], [-1.598, 6.458, 5.5], [-6.391, 9.225, 5.5], [-4.794, 6.458, 5.5], [-6.31, 12.994, 17.127], [-5.496, 8.855, 17.092], [-7.88, 14.877, 17.133], [-7.141, 10.688, 17.128], [-7.891, 8.384, 17.144], [-10.294, 14.382, 17.082], [-8.719, 12.563, 17.124], [-9.493, 10.215, 17.09], [-3.889, 13.418, 17.132], [-3.098, 9.307, 17.074], [-3.868, 6.998, 17.129], [-4.725, 11.121, 17.115], [-5.233, 13.919, 19.176], [-4.432, 9.76, 19.187], [-5.225, 7.464, 19.186], [-6.038, 11.61, 19.175], [-6.827, 9.306, 19.2], [-9.238, 15.302, 19.195], [-7.636, 13.466, 19.175], [-8.434, 11.164, 19.191], [-9.232, 8.853, 19.196], [-10.038, 13.005, 19.187], [-2.828, 7.932, 19.183], [-3.646, 12.066, 19.187], [-2.572, 6.547, 21.279], [-3.371, 10.698, 21.279], [-4.17, 8.392, 21.279], [-4.969, 12.542, 21.279], [-5.768, 10.236, 21.279], [-6.567, 7.93, 21.279], [-6.567, 14.387, 21.279], [-7.366, 12.081, 21.279], [-8.164, 9.775, 21.279], [-8.963, 13.926, 21.279], [-9.762, 11.62, 21.279], [-10.561, 15.771, 21.279], [-6.3, 13.004, 23.335], [-5.502, 8.853, 23.335], [-7.898, 14.849, 23.335], [-7.099, 10.698, 23.335], [-7.898, 8.392, 23.335], [-10.295, 14.387, 23.335], [-8.697, 12.542, 23.335], [-9.496, 10.236, 23.335], [-3.904, 13.465, 23.335], [-3.105, 9.314, 23.335], [-3.904, 7.008, 23.335], [-4.703, 11.159, 23.335]]}, "structure_relaxed_by_DFT": {"cell_angstrom": [[-1.598, 8.302, 0.0], [-7.989, 2.767, 0.0], [0.0, 0.0, 28.835]], "elements": ["S", "S", "S", "S", "S", "S", "S", "Ti", "Ti", "Ti", "Ti", "Ti", "Ti", "Ti", "C", "C", "C", "C", "C", "C", "C", "Ti", "Ti", "Ti", "Ti", "Ti", "Ti", "Ti", "S", "S", "S", "S", "S", "S", "S", "Ti", "Ti", "Ti", "Ti", "Ti", "Ti", "Ti", "C", "C", "C", "C", "C", "C", "C", "Ti", "Ti", "Ti", "Ti", "Ti", "Ti", "Ti", "Cu", "Cu", "Cu", "Cu", "Cu", "Cu", "Cu", "Cu", "Cu", "Cu", "Cu", "Cu", "Cu", "Cu", "Cu", "Cu", "Cu", "Cu", "Cu", "Cu", "Cu", "Cu", "Cu", "Cu", "Cu", "Cu", "Cu", "Cu", "Cu", "Cu", "Cu", "Cu", "Cu", "Cu", "Cu", "Cu", "Cu", "Cu", "Cu", "Cu", "Cu", "Cu", "Cu", "Cu", "Cu", "Cu", "Cu", "Cu"], "positions_angstrom": [[-1.616, 4.616, 14.92], [-6.393, 7.358, 14.913], [-7.989, 4.609, 14.93], [-4.791, 4.613, 14.856], [-7.982, 10.153, 14.94], [-3.196, 1.839, 14.933], [-3.205, 7.374, 14.907], [-3.198, 3.684, 13.333], [-7.999, 6.456, 13.342], [-1.598, 0.919, 13.344], [-6.392, 3.687, 13.335], [-1.596, 6.46, 13.342], [-6.392, 9.214, 13.344], [-4.796, 6.454, 13.326], [-7.99, 8.3, 12.176], [-4.797, 8.304, 12.171], [-6.396, 5.534, 12.164], [-3.192, 5.532, 12.162], [-4.797, 2.761, 12.168], [-1.598, 2.764, 12.173], [-1.601, 8.298, 12.174], [-1.598, 4.61, 11.069], [-6.393, 7.378, 11.068], [-7.991, 4.609, 11.068], [-4.794, 4.61, 11.065], [-7.99, 10.145, 11.07], [-3.195, 1.844, 11.069], [-3.197, 7.38, 11.067], [-3.195, 3.69, 9.363], [-7.989, 6.457, 9.363], [-1.598, 0.922, 9.363], [-6.391, 3.69, 9.363], [-1.598, 6.457, 9.363], [-6.391, 9.224, 9.363], [-4.793, 6.457, 9.363], [-1.598, 4.612, 7.686], [-6.391, 7.38, 7.686], [-7.988, 4.612, 7.686], [-4.793, 4.612, 7.686], [-7.988, 10.147, 7.686], [-3.195, 1.845, 7.686], [-3.195, 7.38, 7.686], [-7.989, 8.302, 6.503], [-4.793, 8.302, 6.503], [-6.391, 5.535, 6.503], [-3.195, 5.535, 6.503], [-4.793, 2.768, 6.503], [-1.598, 2.768, 6.503], [0.0, 0.0, 6.503], [-3.196, 3.69, 5.5], [-7.989, 6.458, 5.5], [-1.598, 0.923, 5.5], [-6.391, 3.69, 5.5], [-1.598, 6.458, 5.5], [-6.391, 9.225, 5.5], [-4.794, 6.458, 5.5], [-6.308, 13.001, 17.083], [-5.493, 8.86, 17.034], [-7.883, 14.888, 17.083], [-7.135, 10.693, 17.082], [-7.89, 8.395, 17.119], [-10.295, 14.396, 17.013], [-8.718, 12.573, 17.069], [-9.484, 10.227, 17.034], [-3.883, 13.431, 17.083], [-3.095, 9.316, 16.988], [-3.861, 7.008, 17.075], [-4.722, 11.128, 17.061], [-5.23, 13.924, 19.138], [-4.426, 9.761, 19.135], [-5.222, 7.468, 19.142], [-6.034, 11.613, 19.139], [-6.82, 9.31, 19.161], [-9.238, 15.302, 19.155], [-7.634, 13.47, 19.138], [-8.431, 11.17, 19.148], [-9.232, 8.86, 19.159], [-10.04, 13.01, 19.133], [-2.824, 7.941, 19.132], [-3.644, 12.069, 19.142], [-2.571, 6.544, 21.244], [-3.37, 10.695, 21.244], [-4.169, 8.389, 21.244], [-4.968, 12.54, 21.244], [-5.767, 10.234, 21.244], [-6.566, 7.927, 21.244], [-6.566, 14.384, 21.244], [-7.364, 12.078, 21.244], [-8.163, 9.772, 21.244], [-8.962, 13.923, 21.244], [-9.761, 11.617, 21.244], [-10.56, 15.768, 21.244], [-6.299, 13.001, 23.3], [-5.5, 8.85, 23.3], [-7.897, 14.846, 23.3], [-7.098, 10.695, 23.3], [-7.897, 8.389, 23.3], [-10.294, 14.384, 23.3], [-8.696, 12.54, 23.3], [-9.495, 10.234, 23.3], [-3.903, 13.462, 23.3], [-3.104, 9.311, 23.3], [-3.903, 7.005, 23.3], [-4.702, 11.156, 23.3]]}, "run_times": ["search of a film's placings with PET-MAD (104 atoms): 36 s on 16 vCPUs (AMD EPYC).", "r²SCAN+rVV10 relaxation of a slab, 5 runs (48 to 104 atoms): 35 to 359 s each on 16 vCPUs (AMD EPYC, Intel Xeon)."]}